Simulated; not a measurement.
{"formula": "Mg2SbN3", "space_group": "Cmc2_1", "property": "point defect", "of": {"defect": "Al on Mg's site"}, "method": {"name": "HSE06 supercell at one k-point, with the atoms held where r²SCAN left them after a search in PBEsol, and corrected for its size", "program": "VASP 6.6.1, with our DFT code for the band gap and the permittivities, and pydefect 0.10.1 for the correction", "known_error": "Twenty donors' levels were 0.13 eV from measured ones on average, but the eight deeper than 0.1 eV were 0.3 off and the worst 1.2."}, "notes": ["Charges from +1 to −1 were calculated, in a supercell of 72 atoms whose images lie 10.3 Å apart. There, at one mean-value k-point, away from Γ, VASP relaxed eleven defect structures with PBEsol, and then, with r²SCAN, the best at each charge that the defect held. A relaxation stops, often at its first step in the second functional, once it is predicted to gain under 4 meV more in the first or 8 meV in the second, and that gain is counted. One that runs out of steps may have up to 50 meV left. The size correction (after Kumagai and Oba) uses a static permittivity of 8.1 to 10.4 by axis.", "Only the nearest neighbours are listed, so longer bonds may be left out.", "The remaining notes are on the crystal's structure and ground state.", "The gap in r²SCAN is typically 20 to 30% too narrow, by our tests."], "caution": "Some of these results are doubtful; see the notes after them.", "structure": {"cell": {"a": 10.257, "b": 5.897, "c": 5.357}, "sites": [["Mg", "8b", 0.1703, 0.1622, 0], ["Sb", "4a", 0, 0.3244, 0.4942], ["N", "4a", 0, 0.347, 0.8752], ["N", "8b", 0.1606, 0.1745, 0.3893]], "relaxed_in": "r²SCAN", "starting_structure": "a calculated one from the Materials Project"}, "values": {"host_band_gap_eV": 2.7, "stable_charges": [1, 0], "transition_levels": [{"charges": "+1/0", "above_valence_band_eV": 2.66, "below_conduction_band_eV": 0.04, "kind": "shallow donor"}]}, "ground_state": {"method": "r²SCAN", "program": "our DFT code", "energy_above_hull_meV_per_atom": 0, "magnetic_order": "none"}, "notes_on_the_results": {"notes": ["VASP then ran HSE06 on two of the defect's structures and on the perfect cell, with the atoms held. Those are the states that were stable in r²SCAN or might become so, and the hybrid hasn't tested any other charge. The valence-band top is the perfect cell's highest level, moved by r²SCAN's step from its k-point to the true top, and the gap of 2.7 eV is HSE06's by our DFT code. These values leave out spin–orbit coupling, which hardly changes the ground state's gap.", "As the Fermi level rises through the gap, the defect's charge goes from +1 to 0. (+1/0) is shallow: no deeper state of its electron was found, and a hydrogen-like model with a calculated band mass of 0.24 free-electron masses binds it by roughly 0.042 eV. No negative state was found to be stable in the gap.", "Counting from the valence-band top, the study from r²SCAN's energies, in the same gap, has (+1/0) shallow, about 0.042 eV from the conduction-band bottom by a hydrogen-like model.", "At a charge of +1, it has 4 N at 1.91 to 2.00 Å, where Mg had 4 N at 2.07 to 2.16 Å.", "In HSE06 some of the charge is in a band at a charge of 0, so that state is left out.", "At a charge of −1 the extra electrons spread widely from each of the search's usual starting structures that settled in PBEsol, whose conduction band lies too low. So four distorted starting structures were relaxed again at a k-point where that band lies 0.64 eV higher. The lowest structure that kept those electrons localised was relaxed in r²SCAN at the usual k-point, and kept them there too.", "These further numbers aren't settled. A state at a charge of 0 isn't counted, since some of the charge is in a band. If it is counted, then by HSE06's own states, at +1 and 0, (+1/0) lies 0.44 eV inside the conduction band. The energy of so spread an electron depends on the cell. At its one k-point, the perfect crystal's lowest empty level lies 0.81 eV above the conduction-band bottom, and the electron gains up to 0.13 eV by exchange with itself.", "A shallow level's depth isn't the hybrid's own, since the model takes its mass and permittivity from the study in r²SCAN. HSE06 often makes so wide a gap too narrow, by a few tenths of an eV or, in the widest, by over 2 eV, so levels may lie further from one edge or both than is given, and one just inside the true gap may be missed.", "The remaining notes are on the crystal's structure and ground state.", "An estimate puts this formula's other structure higher. It rests on a stored DFT result in our DFT code's r²SCAN+rVV10, shifted by a fit to the scale of our DFT code's r²SCAN. Only the shift depends on a structure that a learned potential relaxed."]}, "run_times": {"this_property": ["Our DFT code, r²SCAN single point (12 atoms, 72 k-points): 8 s on 4 vCPUs (AMD EPYC).", "Our DFT code, HSE06 single point with band energies (12 atoms, 64 k-points, bands at 2 k-points): 38 s on 16 vCPUs (AMD EPYC).", "Our DFT code, r²SCAN single point with band energies (12 atoms, 150 k-points, bands at 4 k-points): 11 s on 4 vCPUs (AMD EPYC).", "Our DFT code, r²SCAN DFPT Γ-point phonons, permittivity and Born charges with their ground state (12 atoms, 96 k-points, further k-points of its own for the field's response): 3.0 min on 4 vCPUs (Intel Xeon Platinum 8488C).", "pydefect, finite-size charge corrections, 18 runs: 2 to 3 s each on 4 vCPUs (AMD EPYC), summing to 40 s.", "Its runs, timed or not, include those on the perfect crystal, and the semilocal search for the defect's structures."]}}